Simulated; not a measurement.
{"formula": "Au5Sb4", "space_group": "I4/m", "property": "relaxed structure and formation energy", "method": {"name": "r²SCAN+rVV10", "program": "our DFT code"}, "notes": ["A learned potential took the relaxation's first steps, and DFT finished it. No distortion of lower symmetry was looked for, except any that an order of spins or orbitals brings, so the crystal may be unstable against one.", "The values with spin–orbit coupling rest on a further run, with no atom moved. All the others leave it out. In our tests on six compounds, our DFT code and VASP differed by 0.01 eV per atom on average in the coupling's effect on the formation energy.", "The hull is built from a list of measured and predicted phases of these elements, in the same method. Most of those were relaxed by a learned potential and then loosely by DFT, which in a few left the potential's cell as it was.", "In our tests the cohesive energies of 22 transition metals missed by 0.4 eV per atom on average, and a compound carries its elements' errors in proportion.", "The states at the Fermi level are averaged over about 0.1 eV.", "A label such as Au1 counts that element's sites, in the structure's order.", "The formation energy is relative to fcc Au and rhombohedral Sb."], "values": {"formation_energy_eV_per_atom": 0.077, "energy_above_hull_meV_per_atom": 113, "cohesive_energy_eV_per_atom": 3.28, "band_gap_eV": 0.0, "states_at_fermi_level_per_eV_per_atom": 0.47, "unenhanced_sommerfeld_coefficient_mJ_per_K2_per_mol_of_atoms": 1.11, "density_g_per_cm3": 11.24, "volume_Å3_per_atom": 24.17, "magnetic_order": "none", "formation_energy_with_spin_orbit_eV_per_atom": 0.088, "band_gap_with_spin_orbit_eV": 0.0, "states_at_fermi_level_with_spin_orbit_per_eV_per_atom": 0.47, "dimensions_of_bonding": 3, "is_polar": false, "nearest_neighbours_Å": {"Au–Sb": 2.72}, "neighbours": {"Au1": "4 Sb at 2.75 Å [square]", "Au2": "5 Sb (4 at 2.72 to 2.77 and 1 at 3.21 Å) [distorted square pyramid]", "Sb": "6 Au (5 at 2.72 to 2.77 and 1 at 3.21 Å)"}, "shortest_distances_of_other_pairs_Å": {"Sb–Sb": 3.54, "Au–Au": 3.86}, "lowest_mixture_of_other_formulas": [{"formula": "AuSb2", "space_group": "Pa-3", "share_of_atoms": 0.667, "formation_energy_eV_per_atom": -0.055, "structure_is_from": "the Materials Project"}, {"formula": "Au", "share_of_atoms": 0.333}], "energy_above_that_mixture_meV_per_atom": 113}, "structure": {"cell": {"a": 8.918, "c": 5.471}, "sites": [["Au", "2a", 0, 0, 0], ["Au", "8h", 0.2041, 0.4222, 0], ["Sb", "8h", 0.1275, 0.7188, 0]], "relaxed_in": "r²SCAN+rVV10", "before_relaxation": {"source": "a calculated one from the Alexandria database", "space_group": "I4/m", "cell": {"a": 9.075, "c": 5.562}, "sites": [["Au", "2a", 0, 0, 0], ["Au", "8h", 0.1934, 0.4223, 0], ["Sb", "8h", 0.1306, 0.7222, 0]]}}, "notes_on_the_results": {"notes": ["Another structure of this formula, one from OQMD in space group P2_1/c, lies 68 meV per atom below the crystal. That structure has a formation energy of 0.009 eV per atom and 23.7 Å³ per atom, and is listed with 18 atoms in its primitive cell. On its own mesh of k-points, that structure's gap is zero in r²SCAN+rVV10.", "No lower state came from starting with parallel or opposed spins."], "on_the_method": {"known_error": "On compounds with a large volume per atom in our tests, it missed measured formation enthalpies by 0.06 eV per atom and volumes by 1.7% on average. Its competing phases and elements may have used any of our builds. Put on one zero, their energies agreed within 0.13 meV per atom in nine of ten, but about one magnetic run in fifty ended in another state."}}, "run_times": {"relaxation_and_ground_state": ["The learned potential PET-MAD, first guess at the structure, which DFT may not use (9 atoms): 19 s on 4 vCPUs (AMD EPYC).", "Our DFT code, r²SCAN+rVV10 single point, 5 runs (9 atoms): from 8 s (45 k-points, spin-polarised) to 32 s (160 k-points, spin-polarised, light settings) on 4 vCPUs (Intel Xeon), summing to 1.8 min.", "Our DFT code, r²SCAN+rVV10 single point, 6 runs: from 6 s (9 atoms, 384 k-points) to 27 s (18 atoms, 80 k-points, spin-polarised, light settings) on 16 vCPUs (Intel Xeon), summing to 1.7 min.", "Our DFT code, r²SCAN+rVV10 relaxation, 2 runs (9 atoms): 11 s (180 k-points, 9 steps) and 64 s (384 k-points, 7 steps) on 16 vCPUs (Intel Xeon).", "Our DFT code, r²SCAN+rVV10 single point with band energies (9 atoms, 256 k-points, bands at 191 k-points): 9 s on 16 vCPUs (AMD EPYC).", "Our DFT code, r²SCAN+rVV10 single point with density of states (9 atoms, 6×6×6 k-mesh, 12×12×12 k-mesh for the density of states): 10 s on 16 vCPUs (Intel Xeon).", "Our DFT code, r²SCAN+rVV10+SOC single point with density of states (9 atoms, 6×6×6 k-mesh, 12×12×12 k-mesh for the density of states): 89 s on 16 vCPUs (Intel Xeon).", "Together these used 84 vCPU-minutes."]}}